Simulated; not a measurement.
{"formula": "SrNi", "space_group": "R-3m", "property": "magnetic ground state among collinear orders", "method": {"name": "r²SCAN+rVV10", "program": "dft", "known_error": "On metals of V to Ni other than oxides and halides in our tests, it told rightly whether a magnet has a net moment or is an antiferromagnet in 82 of 96, made strong magnets' net moments 14% too large on average, and gave moments to 13 of 22 that have no magnetic order. Its competing phases and elements may have used any of our builds. Put on one zero, their energies agreed within 0.13 meV per atom in nine of ten, but about one magnetic run in fifty ended in another state."}, "notes": ["The moments are spins alone, and a site's is that within a sphere whose radius is about 0.4 of its atom's shortest bond.", "Plain r²SCAN's moments in the antiferromagnetic metals that we tested were about right where the measured ones are large, but 1 to 2 μB too high where those are about 2 μB or less. Plain r²SCAN also gives moments, small or large, to many metals that have no magnetic order."], "caution": "Some of these results are doubtful; see the notes after them.", "structure": {"cell": {"a": 4.052, "c": 23.732}, "sites": [["Sr", "6c", 0, 0, 0.0844], ["Ni", "6c", 0, 0, 0.3332]], "relaxed_in": "r²SCAN+rVV10", "starting_structure": "a calculated one from the Alexandria database"}, "values": {"magnetic_order": "antiferromagnetic", "kind_of_order_is_decided_in_this_method": false, "net_moment_μB_per_formula_unit": 0.0, "site_moments_μB": {"Ni": [0.24, -0.24]}, "list_of_orders": [{"order": "the ground state's order (spins opposed in all of the Ni–Ni pairs at 7.91 Å)", "energy_meV_per_magnetic_atom": -1.0}, {"order": "parallel spins", "energy_meV_per_magnetic_atom": 0}, {"order": "no moments", "energy_meV_per_magnetic_atom": 5.5}]}, "ground_state": {"method": "r²SCAN+rVV10", "program": "dft", "energy_above_hull_meV_per_atom": 8}, "notes_on_the_results": {"notes": ["By their coarse meshes of k-points, the list's energies can be several meV off.", "The magnetic order is undecided, since the lowest states are too close to rank with confidence. The values are for one of them. Spins are parallel out to 7.02 Å, and opposed in all of the Ni–Ni pairs at 7.92 Å and in none at 8.10 Å. The spins form alternating (001) layers, 7.9 Å apart. DFT often gives a metal weak moments that the real one lacks, so this one's may not be real.", "This is the lowest state found from nine collinear starts. The list's distances and energies, per Ni, are from rougher runs with fewer k-points, on the structure relaxed from parallel spins. With the two compared states relaxed and with the full k-points, this state lies 1.4 meV per Ni below parallel spins."]}}